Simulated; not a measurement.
{"what": "the W 4f XPS line, atom by atom", "series": ["the W 4f line in this stack, by the atom's bonds and depth, with typical atoms of the commonest and the most unlike bondings", "the W 4f line of W in each bonding at an interface, from that of the W electrode there, by the stack"], "stack": "orthorhombic Hf₀.₅Zr₀.₅O₂ between W(001) electrodes with 6.0 more O per nm²", "model": "The clean cell has 274 atoms and an area of 133 Å², with sides of 11.4 and 11.7 Å. It repeats the electrode and the oxide with no vacuum, so it's a shorted capacitor with two interfaces, whose outer planes of metal are 18.6 Å apart. The electrode is 6 atomic planes of bcc W(001). It's strained by +3.0% and −1.2% in the plane, to fit the oxide, which has r²SCAN's lattice. The oxide has 8 O atoms beyond its formula for each interface. Its interior is polarised across the layers, from interface 2 towards interface 1, and its planes of Hf and Zr alternate. From interface 1 to 2, its planes of 10 cations have 18, 20, 20, 20, 20, 20 and 18 O atoms before, between and after them. The learned potential PET-MAD annealed its faces from 2200 K, with springs that kept the electrode whole and the layers from mixing. r²SCAN took the lowest of 3 such stacks, tried 14 local disturbances on it (none of the last round lowered it by over 0.06 eV), and relaxed its atoms and period. It is one model, and a real interface has many structures. ", "method": "XPS binding energies by ΔSCF in VASP 6.6.1, with plane waves to 420 eV and PAW potentials, in the meta-GGA r²SCAN, the meta-GGA LAK and the GGA PBEsol, each self-consistent. A binding energy is the total energy with one core electron taken from one atom, less the ground state's, with the atoms held. The valence electrons relax about the hole. The hole is spherical and has no spin, and the other core electrons are frozen, so there are no multiplets, spin–orbit splittings, satellites or widths. The structures were relaxed beforehand in our DFT code's r²SCAN. The runs have the one k-point (¼, ¼, 0), 0.2 eV of Gaussian smearing and no spin. The electron goes to the Fermi level, so the cell stays neutral. The hole's periodic images are removed by this study's own model of a Gaussian charge between grounded plates, with the oxide's calculated optical permittivity. The metal's electrons screen the hole, partly on its own atom, whose gain is counted in the bands within about 1 eV of the Fermi level. Holes are made only in the metal and within about 5.5 Å of it, since in so small a cell a further one and its images can pull the oxide's conduction band down to the Fermi level. The PAW files are Hf_sv_GW, O, W_sv_GW and Zr_sv. Where mixing didn't settle, a run went on by direct minimisation, and any error from FEXCP is that first try's.", "known_errors": "Against measurements, this study's HSE06 values (r²SCAN's at metals) were off on average by 0.32 eV (28.4%) in 55 shifts of atoms at interfaces or defects (with the right sign in 50 of the 51 of 0.3 eV or more), 0.33 eV (12.1%) in 16 shifts between layers (with the right sign in 16 of the 16 of 0.3 eV or more) and 0.42 eV (42% of a typical shift of 1 eV) in 38 lines counted from another element's or from a metal's Fermi level. Our marks are 25% with nine right signs in ten for each of the first two groups, and 0.5 eV for the third. By those, the first misses. Without GeO₂'s values, whose miss led us to change Ge's PAW file, the first group was 0.29 eV (26.6%) off, and the first misses. 49 more measured values have no calculated one. A measured peak's assignment to a bonding is itself often inferred, and some were measured on another shell, as Ga's and Ge's 3d. Of the shifts in the first two groups, W's 3 were 0.08 eV (22%) off, too small. As a test of the frozen core, HSE06's shifts between gas molecules were set against all-electron ΔSCF in PySCF: W 4f was, in one shift, 0.20 eV (5%) too large. The oxide's binding energies include this model's interface dipole, and are probably too high: against 18 measurements, such stacks' barriers for electrons in our DFT code's HSE06 were 0.8 eV off on average (25%) with oxidised interfaces and 1.3 eV (42%) with stoichiometric ones, mostly too low. In r²SCAN, in two stacks on Ru, a 4 × 4 mesh of k-points lowered the metal's line by 0.12 to 0.13 eV, which can be most of a metal atom's shift, and six of the oxide's by up to 0.06 eV (6% of a shift of 1 eV). In four stacks, twice the area moved eight of the oxide's lines by −0.07 to +0.12 eV. It raised most those whose hole draws part of an electron into the oxide, as happens where the barrier is low. ", "conventions": "A shift is positive where the binding energy is higher, and counts from a layer's mean line in the clean stack: W 4f from that of the electrode. A mean line is that of the layer's regular inner atoms, with their mean initial state and the mean screening of up to three of them. In the oxide they are those 3 to 5.5 Å from the metal, which screens them more than it would a thick film, and so unevenly that this zero is uncertain by a few tenths of an eV. A shift's initial-state part is that of the core's Kohn–Sham level in the ground state, and its final-state part is the rest, which comes from how the hole is screened. Each binding energy is calculated as a difference from the same line in a gas, and put on an absolute scale by the measured W 4f₇/₂ at 37.92 eV in W(CO)₆ (as given in Chen, Lawrence Berkeley Laboratory preprint LBL-11443, 1980). A shift uses no measured value. Bader charges are our DFT code's, in r²SCAN, without the hole. Atoms keep their numbers in the clean stack. A depth counts from the plane that divides two layers, which an interface's own atoms can lie on either side of.", "mean_lines": [{"line": "W 4f", "layer": "electrode", "inner_atoms": 26, "of_which_a_hole_counts_in_the_mean": 1, "shift_eV": "the zero", "W 4f₇/₂ binding energy from the Fermi level, eV": {"r²SCAN": 30.98, "LAK": 31.03, "PBEsol": 31.05}, "standard_deviation_of_their_initial_state_shifts_in_PBEsol_eV": 0.02}], "atoms_with_a_hole": [{"atom": "W49", "place": "3.2 Å into the electrode from the electrode's outer plane at interface 1", "bonds_angstrom": {"W37": 2.688, "W28": 2.701, "W33": 2.713, "W34": 2.733, "W59": 2.738, "W63": 2.8, "W60": 2.804, "W54": 2.811, "W75": 3.003, "W23": 3.066, "W50": 3.133, "W40": 3.146, "W43": 3.266, "W45": 3.267}, "bader_charge": 0.05, "W 4f shift, eV": {"r²SCAN": 0.0, "LAK": 0.01, "PBEsol": -0.01}, "parts_of_PBEsol's_shift_eV": {"initial_state": -0.01, "final_state": 0.0}, "W 4f₇/₂ binding energy from the Fermi level, eV": {"r²SCAN": 30.98, "LAK": 31.04, "PBEsol": 31.04}}, {"atom": "W77", "place": "in the electrode's outer plane at interface 1", "bonds_angstrom": {"O261": 1.997, "O259": 2.289, "W61": 2.649, "W62": 2.658, "W55": 2.716, "W64": 2.801, "W67": 3.045, "W51": 3.065, "W76": 3.097}, "bader_charge": 0.57, "W 4f shift, eV": {"r²SCAN": 0.12, "LAK": 0.11, "PBEsol": 0.12}, "parts_of_PBEsol's_shift_eV": {"initial_state": 0.23, "final_state": -0.11}, "W 4f₇/₂ binding energy from the Fermi level, eV": {"r²SCAN": 31.1, "LAK": 31.15, "PBEsol": 31.17}}, {"atom": "W71", "place": "in the electrode's outer plane at interface 1", "bonds_angstrom": {"O262": 1.962, "O84": 2.537, "W55": 2.677, "W56": 2.683, "W59": 2.728, "W60": 2.773, "W67": 3.028, "W45": 3.099, "W72": 3.145, "W75": 3.296}, "bader_charge": 0.57, "W 4f shift, eV": {"r²SCAN": 0.29, "LAK": 0.3, "PBEsol": 0.25}, "parts_of_PBEsol's_shift_eV": {"initial_state": 0.44, "final_state": -0.19}, "W 4f₇/₂ binding energy from the Fermi level, eV": {"r²SCAN": 31.27, "LAK": 31.33, "PBEsol": 31.3}}, {"atom": "W76", "place": "in the electrode's outer plane at interface 1", "bonds_angstrom": {"O87": 2.016, "W64": 2.572, "W63": 2.641, "W61": 2.821, "W60": 2.855, "W78": 2.961, "W77": 3.097, "W50": 3.132, "W75": 3.149, "W72": 3.42}, "bader_charge": 0.36, "W 4f shift, eV": {"r²SCAN": 0.0, "LAK": 0.03, "PBEsol": -0.03}, "parts_of_PBEsol's_shift_eV": {"initial_state": 0.2, "final_state": -0.23}, "W 4f₇/₂ binding energy from the Fermi level, eV": {"r²SCAN": 30.99, "LAK": 31.06, "PBEsol": 31.02}}, {"atom": "W70", "place": "in the electrode's outer plane at interface 1", "bonds_angstrom": {"O88": 2.037, "O84": 2.071, "W59": 2.639, "W65": 2.713, "W55": 2.775, "W64": 2.835, "W66": 3.068, "W44": 3.116}, "bader_charge": 0.73, "W 4f shift, eV": {"r²SCAN": 0.35, "LAK": 0.35, "PBEsol": 0.34}, "parts_of_PBEsol's_shift_eV": {"initial_state": 0.45, "final_state": -0.11}, "W 4f₇/₂ binding energy from the Fermi level, eV": {"r²SCAN": 31.33, "LAK": 31.38, "PBEsol": 31.39}}, {"atom": "W4", "place": "in the electrode's outer plane at interface 2", "bonds_angstrom": {"O257": 1.975, "O254": 2.228, "O273": 2.393, "W16": 2.754, "W20": 2.777, "W15": 2.801, "W19": 2.891, "W30": 3.262, "W3": 3.301, "W8": 3.305}, "bader_charge": 1.0, "W 4f shift, eV": {"r²SCAN": 0.93, "LAK": 0.95, "PBEsol": 0.87}, "parts_of_PBEsol's_shift_eV": {"initial_state": 1.04, "final_state": -0.17}, "W 4f₇/₂ binding energy from the Fermi level, eV": {"r²SCAN": 31.91, "LAK": 31.98, "PBEsol": 31.92}}, {"atom": "W13", "place": "in the electrode's outer plane at interface 2", "bonds_angstrom": {"O251": 1.981, "O270": 2.128, "W26": 2.699, "W14": 2.742, "W22": 2.773, "W18": 2.776, "W39": 3.161, "W7": 3.219, "W12": 3.265}, "bader_charge": 0.9, "W 4f shift, eV": {"r²SCAN": 0.65, "LAK": 0.67, "PBEsol": 0.59}, "parts_of_PBEsol's_shift_eV": {"initial_state": 0.74, "final_state": -0.15}, "W 4f₇/₂ binding energy from the Fermi level, eV": {"r²SCAN": 31.63, "LAK": 31.71, "PBEsol": 31.64}}, {"atom": "W10", "place": "in the electrode's outer plane at interface 2", "bonds_angstrom": {"O258": 1.855, "W15": 2.658, "W25": 2.658, "W21": 2.682, "W22": 2.741, "W36": 3.075, "W9": 3.114, "W1": 3.196}, "bader_charge": 0.71, "W 4f shift, eV": {"r²SCAN": 0.36, "LAK": 0.36, "PBEsol": 0.33}, "parts_of_PBEsol's_shift_eV": {"initial_state": 0.45, "final_state": -0.12}, "W 4f₇/₂ binding energy from the Fermi level, eV": {"r²SCAN": 31.34, "LAK": 31.39, "PBEsol": 31.38}}, {"atom": "W21", "place": "1.6 Å into the electrode from the electrode's outer plane at interface 2", "bonds_angstrom": {"W10": 2.682, "W6": 2.729, "W35": 2.734, "W5": 2.739, "W36": 2.762, "W9": 2.77, "W32": 2.811, "W31": 2.818, "W20": 3.1, "W22": 3.109, "W47": 3.143, "W25": 3.294, "W17": 3.384}, "bader_charge": -0.01, "W 4f shift, eV": {"r²SCAN": -0.11, "LAK": -0.1, "PBEsol": -0.13}, "parts_of_PBEsol's_shift_eV": {"initial_state": -0.16, "final_state": 0.03}, "W 4f₇/₂ binding energy from the Fermi level, eV": {"r²SCAN": 30.87, "LAK": 30.94, "PBEsol": 30.92}}], "agreement_of_the_functionals_on_those_shifts": {"margin": 0.1, "all methods": {"on_each_atom's_sign": {"agree": 6, "disagree": 0, "too_close_to_tell": 3}, "on_each_pair's_order": {"agree": 29, "disagree": 0, "too_close_to_tell": 7}}, "LAK against r²SCAN": {"on_each_atom's_sign": {"agree": 6, "disagree": 0, "too_close_to_tell": 3}, "on_each_pair's_order": {"agree": 30, "disagree": 0, "too_close_to_tell": 6}, "mean_difference": 0.01, "mean_absolute_difference_as_percent_of_the_mean_size": 3.9, "mean_absolute_difference_in_changes_between_atoms_as_percent_of_their_mean_size": 3.7}, "PBEsol against r²SCAN": {"on_each_atom's_sign": {"agree": 7, "disagree": 0, "too_close_to_tell": 2}, "on_each_pair's_order": {"agree": 31, "disagree": 0, "too_close_to_tell": 5}, "mean_difference": -0.0289, "mean_absolute_difference_as_percent_of_the_mean_size": 9.3, "mean_absolute_difference_in_changes_between_atoms_as_percent_of_their_mean_size": 6.5}}, "PBEsol's initial-state shifts of all the W atoms, with no hole": [{"layer": "electrode", "bonded_to": "six W and three O", "atoms": 1, "mean_eV": 1.0}, {"layer": "electrode", "bonded_to": "seven W and three O", "atoms": 3, "mean_eV": 0.85, "range_eV": [0.7, 1.04]}, {"layer": "electrode", "bonded_to": "six W and two O", "atoms": 5, "mean_eV": 0.6, "range_eV": [0.45, 0.77]}, {"layer": "electrode", "bonded_to": "seven W and two O", "atoms": 7, "mean_eV": 0.57, "range_eV": [0.23, 0.79]}, {"layer": "electrode", "bonded_to": "eight W and two O", "atoms": 5, "mean_eV": 0.54, "range_eV": [0.44, 0.59]}, {"layer": "electrode", "bonded_to": "seven W and one O", "atoms": 1, "mean_eV": 0.45}, {"layer": "electrode", "bonded_to": "eight W and one O", "atoms": 1, "mean_eV": 0.23}, {"layer": "electrode", "bonded_to": "nine W and one O", "atoms": 3, "mean_eV": 0.18, "range_eV": [0.11, 0.22]}, {"layer": "electrode", "bonded_to": "13 W", "atoms": 26, "mean_eV": -0.15, "range_eV": [-0.23, -0.06]}, {"layer": "electrode", "bonded_to": "14 W", "atoms": 26, "mean_eV": 0.0, "range_eV": [-0.05, 0.05]}], "median minutes for one hole on 32 CPUs, with each functional starting from the last one's orbitals": {"PBEsol": 15.2, "r²SCAN": 30.1, "LAK": 19.9}, "run_times": ["single points of the ground state in VASP, in PBEsol, then r²SCAN, then LAK (274 atoms): 2,642 s on 32 vCPUs (AMD EPYC).", "single points with a core hole in VASP, in PBEsol, then r²SCAN, then LAK, 9 runs (274 atoms): 2,094 to 5,463 s each on 32 vCPUs (AMD EPYC, Intel Xeon)."]}